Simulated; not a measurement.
{"formula": "AgInS2", "space_group": "R-3m", "property": "point defect", "of": {"defect": "Ag on In's site"}, "method": {"name": "DD-RSH-CAM supercell at one k-point, with the atoms held where r²SCAN left them after a search in PBEsol, and corrected for its size", "program": "VASP 6.6.1, with our DFT code for the band gap and the permittivities, our DFT code for the step to the valence-band top, and pydefect 0.10.1 for the correction", "known_error": "This sort of defect wasn't checked systematically, but donors' levels deeper than 0.1 eV were 0.4 eV from measured ones on average, and anion vacancies' 0.2 eV. Any check of this hybrid's levels against measurement, here or in the notes, used r²SCAN's step from the supercell's highest filled level to the valence-band top. None was repeated with the hybrid's own step, which is used here. That step is calculated in our DFT code, and is taken to be the same in VASP."}, "notes": ["Charges from 0 to −4 were calculated, in a supercell of 48 atoms whose images lie 10.2 Å apart. There, at one mean-value k-point, away from Γ, VASP relaxed 14 defect structures with PBEsol, and then, with r²SCAN, the best at each charge that the defect held. A relaxation stops, often at its first step in the second functional, once it is predicted to gain under 4 meV more in the first or 8 meV in the second, and that gain is counted. One that runs out of steps may have up to 50 meV left. The size correction (after Kumagai and Oba) uses a static permittivity of 17 to 28 by axis. Across a direct gap of only 0.43 eV that permittivity may be too large, and so the correction too small.", "Only the nearest neighbours are listed, so longer bonds may be left out.", "The remaining notes are on the crystal's structure and ground state.", "The measured crystal that matches it was made under high pressure, and may be only metastable at normal pressure.", "A real form can lie above another if it is made at high pressure or temperature. DFT can also misrank two forms, as r²SCAN puts rutile above anatase, and hcp Co above bcc.", "r²SCAN puts Cu's and Ag's filled d levels too high, so such a compound's gap is typically 0.6 to 1.1 eV too narrow, and can close."], "caution": "Some of these results are doubtful; see the notes after them.", "structure": {"cell": {"a": 3.787, "c": 19.266}, "sites": [["Ag", "3a", 0, 0, 0], ["In", "3b", 0, 0, 0.5], ["S", "6c", 0, 0, 0.2442]], "relaxed_in": "r²SCAN", "starting_structure": "a calculated one from the Materials Project"}, "values": {"host_band_gap_eV": 1.16, "stable_charges": [0, -1, -2], "further_charges_may_be_stable": true, "transition_levels": [{"charges": "0/-1", "above_valence_band_eV": null, "below_conduction_band_eV": null}, {"charges": "-1/-2", "above_valence_band_eV": null, "below_conduction_band_eV": null}]}, "ground_state": {"method": "r²SCAN", "program": "our DFT code", "energy_above_hull_meV_per_atom": 44, "magnetic_order": "none"}, "notes_on_the_results": {"notes": ["VASP then ran DD-RSH-CAM on three of the defect's structures and on the perfect cell, with the atoms held. Those are the states that were stable in r²SCAN or might become so, and the hybrid hasn't tested any other charge. The valence-band top is the perfect cell's highest level, moved by DD-RSH-CAM's own step from its k-point to the true top, and the gap of 1.2 eV is DD-RSH-CAM's by our DFT code. The step from the perfect cell's highest filled level to the valence-band top is 0.18 eV, by two DD-RSH-CAM runs in our DFT code on r²SCAN's structures: the perfect supercell at its one k-point, and the crystal's own cell on a k-mesh. Having only one k-point shifts that level, usually downwards through the exact exchange, and counting the step from it cancels that error. DD-RSH-CAM's share of exact exchange falls from 100% at short range to 11% at long range, which is the inverse of the crystal's electronic permittivity, and is half way between at 0.4 Å.", "A carrier that is widely spread in r²SCAN isn't shown to be localised in the hybrid. In so small a cell its exchange with itself and the size correction then make its level too deep, so that isn't settled. In our tests such acceptors came out 0.15 to 0.35 eV deeper than measured.", "As the Fermi level rises through the gap, the defect's charge goes from 0 to −1, then −2. (0/−1) isn't settled, and came out 0.44 eV above the valence-band top and 0.72 eV below the conduction-band bottom. (−1/−2) isn't settled, and came out 0.67 eV above the valence-band top and 0.48 eV below the conduction-band bottom. No positive state was found to be stable in the gap.", "Counting from the valence-band top, the study from r²SCAN's energies, in HSE06's gap of 0.9 eV, has (0/−1) at 0.25 eV; (−1/−2) at 0.37 eV. That puts (0/−1) 0.66 eV and (−1/−2) 0.54 eV below HSE06's conduction-band bottom.", "At a charge of −2, it has 6 S at 2.59 to 2.90 Å, where In had 6 S at 2.65 Å. At a charge of −1, with one unpaired electron and 49% of the atoms' spin on one Ag and two S, it has 6 S at 2.54 to 2.85 Å, where In had 6 S at 2.65 Å. At a charge of 0, it has 6 S at 2.50 to 3.04 Å, where In had 6 S at 2.65 Å.", "Where Ag has a partly filled d or f shell, its levels are less sure, since its structures and spins are r²SCAN's, and a hybrid too can misplace such a shell. No run was made at a positive charge, since the search stops where PBEsol shows no level of the defect's own for more holes, so such a state isn't ruled out. Not every starting structure settled in the search for a distortion that traps a hole at a charge of −2, so a lower state at a charge of −1 may have been missed.", "The remaining notes are on the crystal's structure and ground state.", "The crystal lies 44 meV per atom above another structure of this formula, a measured one (COD 1509402) in space group I-42d."]}, "run_times": {"this_property": ["Our DFT code, r²SCAN DFPT permittivity and Born charges with their ground state (4 atoms, 500 k-points, 2,916-point k-mesh for the density and further k-points of its own for the field's response): 25 s on 16 vCPUs (AMD EPYC).", "Our DFT code, RPA@r²SCAN dielectric matrix at one q-point with its ground state (4 atoms, 4 k-points, 716 empty bands, 150 eV screening cutoff): 6 s on 4 vCPUs (AMD EPYC).", "Our DFT code, DD-RSH-CAM single point (4 atoms, 196 k-points): 28 s on 16 vCPUs (Intel Xeon).", "Our DFT code, DD-RSH-CAM's screened stand-in single point with band energies (4 atoms, 196 k-points, bands at 2 k-points): 25 s on 16 vCPUs (AMD EPYC).", "Our DFT code, r²SCAN single point (4 atoms, 108 k-points): 2 s on 4 vCPUs (AMD EPYC).", "Our DFT code, HSE06 single point with band energies (4 atoms, 196 k-points, bands at 2 k-points): 20 s on 16 vCPUs (AMD EPYC).", "Our DFT code, HSE06 single point (4 atoms, 196 k-points): 10 s on 16 vCPUs (AMD EPYC).", "Our DFT code, r²SCAN single point with band energies (4 atoms, 256 k-points, bands at 4 k-points): 3 s on 4 vCPUs (AMD EPYC).", "Our DFT code, r²SCAN DFPT Γ-point phonons, permittivity and Born charges with their ground state (4 atoms, 500 k-points, 2,916-point k-mesh for the density and further k-points of its own for the field's response): 32 s on 16 vCPUs (AMD EPYC).", "pydefect, finite-size charge corrections, 15 runs: 2 to 3 s each on 4 vCPUs, summing to 38 s.", "Our DFT code, DD-RSH-CAM single point of the perfect supercell for the step to the valence-band top (48 atoms, 1 k-point): 8 s on 16 vCPUs (Intel Xeon).", "Our DFT code, DD-RSH-CAM single point with band edges for the step to the valence-band top (4 atoms, 256 k-points): 8 s on 16 vCPUs (Intel Xeon).", "Its runs, timed or not, include those on the perfect crystal, and the semilocal search for the defect's structures."]}}